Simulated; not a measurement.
{"formula": "Ti3NiPd3As4", "space_group": "Pm", "property": "plasma frequency and Fermi velocity", "method": {"name": "r²SCAN", "program": "The DFT code and BoltzTraP2 26.3.1", "known_error": "In our tests on 28 metals, its plasma frequencies missed the measured ones by 13% in the median and were mostly too high, most of all in the magnets Fe and FeSn, at 1.7 and 2.6 times the measured."}, "notes": ["BoltzTraP2 interpolated the bands from 2286 irreducible k-points. The sums over the Fermi surface are at 300 K, without spin–orbit coupling. The plasma frequency is Drude's, unscreened. All electrons are taken to have one mean free path λ, which isn't calculated. Correlations that make electrons heavier are left out."], "caution": "Some of these results are doubtful; see the notes after them.", "values": {"plasma_frequency_eV": 0.84, "rms_fermi_velocity_1e5_m_per_s": 1.42, "resistivity_times_mean_free_path_1e-16_ohm_m2": 109, "lowest_plasma_frequency_eV": 0.59, "highest_plasma_frequency_eV": 1.03, "resistivity_times_mean_free_path_along_best_axis_1e-16_ohm_m2": 72.0, "resistivity_times_mean_free_path_along_worst_axis_1e-16_ohm_m2": 190}, "structure": {"cell": {"a": 6.367, "b": 3.784, "c": 7.365, "beta": 90.36}, "sites": [["Ti", "1a", 0, 0, 0], ["Ti", "1a", 0.4912, 0, 0.1345], ["Ti", "1b", 0.5707, 0.5, 0.513], ["Ni", "1a", 0.4041, 0, 0.7653], ["Pd", "1a", 0.9002, 0, 0.3866], ["Pd", "1b", 0.1924, 0.5, 0.252], ["Pd", "1b", 0.658, 0.5, 0.883], ["As", "1a", 0.2999, 0, 0.4595], ["As", "1a", 0.8026, 0, 0.7026], ["As", "1b", 0.2596, 0.5, 0.9131], ["As", "1b", 0.7744, 0.5, 0.1986]], "relaxed_in": "r²SCAN", "starting_structure": "a calculated one from the Open Quantum Materials Database"}, "ground_state": {"method": "r²SCAN", "program": "dft", "energy_above_hull_meV_per_atom": 15, "magnetic_order": "none"}, "notes_on_the_results": {"notes": ["The plasma frequency is 1.03 eV along b, 0.84 at 10° from [101] and 0.59 at 18° from [10−1], with a root mean square of 0.84. On their own k-mesh, these sums have 0.22 states per eV and atom at the Fermi level.", "The resistivity times λ is 72.0 × 10⁻¹⁶ Ω m² along b, 121 at 14° from [101] and 190 at 22° from [10−1], with a harmonic mean of 109.", "In this method it has few carriers, whose number rests on a slight overlap of the bands, so these figures are only rough."]}, "run_times": {"this_property": ["r²SCAN single point with band energies, 8 runs (11 atoms, 252 k-points): from 35 s (bands at 124 k-points) to 1.8 min (bands at 1,143 k-points) on 16 vCPUs (Intel Xeon), summing to 9.1 min.", "BoltzTraP2, band interpolation and Boltzmann transport, 4 runs (11 atoms, 4 bands): from 3 s (124 irreducible k-points) to 36 s (2,286 irreducible k-points) on 4 vCPUs (AMD EPYC), summing to 50 s.", "Together these used 2.5 vCPU-hours."]}}